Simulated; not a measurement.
{"conductor": "Zr3Al (L12)", "grain_boundary": "asymmetric 33.6° boundary (-2 -13 5)/(-3 -3 2) (Σ33)", "series": ["Asymmetric high-angle grain boundaries in Zr3Al (L12)", "The asymmetric 33.6° boundary (-2 -13 5)/(-3 -3 2) (Σ33) in cubic conductors"], "method_of_the_energies": "Plane-wave PAW DFT in our DFT code, at 0 K, without vibrations or spin–orbit coupling. The periodic cell has 408 atoms, and two boundaries about 16 Å apart, which an inversion makes alike. r²SCAN relaxed its atoms (to 0.015 eV/Å, on a coarser mesh, and without the program's test for saddles) and its third vector. The energies are single points on a mesh of 8 k-points in the whole zone, in a single layer along the normal, with a Gaussian smearing of 0.15 eV extrapolated to none, and with the search for lower electronic states on. Those in PBEsol and RPBE are on r²SCAN's structures, scaled evenly to each method's own bulk volume. The plane waves fade out smoothly around 450 eV in r²SCAN, 450 eV in PBEsol and 450 eV in RPBE. The boundary's energy is the excess over the perfect crystal, on the same k-points in the plane, so that much of their error cancels.", "method_of_the_resistance": "Landauer transmission at zero bias between two semi-infinite perfect crystals, from plane-wave PAW DFT in our DFT code, in r²SCAN, PBEsol and LAK (the meta-GGA of Lebeda, Aschebrock and Kümmel), all on one structure. The junction's potential comes from a slab of 592 atoms, with about 15 Å or more of each crystal, k-points that span 38 Å or more, a Gaussian smearing of 0.1 eV and no search for lower electronic states. Each crystal's potential comes from a bulk run of its own. The plane waves fade out smoothly around 300 eV in r²SCAN, 300 eV in PBEsol and 570 eV in LAK. The conductance per area, G, is averaged over the electrons' energies at 300 K, with the atoms at rest, and is summed over 26 inequivalent k-points in r²SCAN, on a fixed mesh of 8×6. With G₁ and G₂ the perfect crystals' ballistic conductances, the specific resistance is 1/G − (1/G₁ + 1/G₂)/2, a formula that takes the arriving electrons' directions to be randomised. 1 fΩ m² is 10⁻¹⁵ Ω m². The junction is one boundary of the periodic cell, cut midway to the next on each side, and not relaxed again. The program's second, refined self-consistent run was left out.", "structure_found_by": "Learned potentials only proposed the structures. 4 independent searches, and one more from their best, made 8,851 trials on the learned NEP89 and PET-MAD-XS, many with annealing, that varied the grains' slide and the boundary's number of atoms, and exchanged unlike atoms, at the crystal's own composition. The learned PET-MAD ranked the best, and another learned potential annealed the lowest again. r²SCAN relaxed 20 candidates, and this is the lowest that ended soundly, as the relaxation's mesh ranked them. No larger repeat was tried, and the search kept the boundary to a layer about 10 Å thick.", "tests": "These tests began from our usual meshes, which have a single layer of k-points along the normal. We tested one randomly drawn high-angle boundary in each of nine conductors, in r²SCAN. Grains about 1.7 times as thick changed the energy by at most 3%. Outside MoSi2, they changed the resistance by 4% in Cu and by under 2% in the rest. In six, 18 Å of each crystal in place of 11, and a finer sum over k-points, each changed the resistance by under 1%. MoSi2's changed by 7% with a longer slab and by 2% with a finer sum. Searches twice as long, from other seeds, changed the energy by at most 1.9% for eight boundaries in elemental metals and eight in compounds, but two of their resistances by 5 and 9%. For one boundary each in CoAl, RhAl, IrAl, NiSi and NiSi2, 22 Å of each crystal in place of 15 changed the resistance by at most 0.4%, though a crystal's potential had strayed by up to 0.5 eV. On 15 ordered grain boundaries in 11 conductors, 25 Å of each crystal in the slab changed the resistance by at most 0.5%. As a second code, SIESTA with TBtrans repeated 21 of our smaller general boundaries and faults in PBEsol, on the same structures and by the same formula. Of those, 9 had guests, and all were drawn at random. Our DFT code's whole resistance differed from SIESTA's by a median 0.9%, and by at most 19%.", "lab_check": "We found no usable measurement of the resistance of a boundary or fault in such a compound. On elemental metals' clean boundaries this method missed its lab check, as in earlier studies, since real polycrystals resisted up to several times as much. These energies haven't been compared with measurements.", "geometry": {"chosen": "At random, from the boundaries with unlike planes on the two sides that fit a small periodic cell, are turned by over 15° and lie over 10° from a symmetric one, leaving out those near Σ3 to Σ11. It stands for a general boundary, but isn't a draw from a real film's.", "lower grain": {"plane": "(-2 -13 5)", "along_x": "[-1 -1 -3]"}, "upper grain": {"plane": "(-3 -3 2)", "along_x": "[-1 -1 -3]"}, "disorientation_deg": 33.6, "that_smallest_equivalent_rotation's_axis_from_the_boundary's_normal_deg": 90, "sigma": 33, "largest_strain_of_either_grain_in_the_plane_percent": 0.0, "r²SCAN_lattice_constants_A": [4.377, 4.377, 4.377]}, "doubts": ["Some of these results are doubtful; see the notes after them."], "energy_J_m2": {"r²SCAN": 0.96, "PBEsol": 1.02, "RPBE": 0.89}, "resistance": {"r²SCAN": {"specific_resistance_fOhm_m2": 3.03, "conductance_per_fOhm_m2": 0.2002, "perfect_crystal's_ballistic_conductance_per_fOhm_m2": {"lower grain": 0.516, "upper grain": 0.5}, "percent_of_channels_reflected": {"lower grain": 61.2, "upper grain": 60.0}, "percent_that_must_reflect_for_want_of_a_channel_at_the_same_wavevector_of_this_cell": {"lower grain": 7.0, "upper grain": 4.0}, "change_in_the_resistance_on_every_other_k_point_percent": 0.8}, "PBEsol": {"specific_resistance_fOhm_m2": 2.94, "conductance_per_fOhm_m2": 0.2031, "perfect_crystal's_ballistic_conductance_per_fOhm_m2": {"lower grain": 0.513, "upper grain": 0.497}, "percent_of_channels_reflected": {"lower grain": 60.4, "upper grain": 59.2}, "percent_that_must_reflect_for_want_of_a_channel_at_the_same_wavevector_of_this_cell": {"lower grain": 7.0, "upper grain": 4.0}, "change_in_the_resistance_on_every_other_k_point_percent": 0.3}, "LAK": {"specific_resistance_fOhm_m2": 3.08, "conductance_per_fOhm_m2": 0.1994, "perfect_crystal's_ballistic_conductance_per_fOhm_m2": {"lower grain": 0.525, "upper grain": 0.508}, "percent_of_channels_reflected": {"lower grain": 62.0, "upper grain": 60.8}, "percent_that_must_reflect_for_want_of_a_channel_at_the_same_wavevector_of_this_cell": {"lower grain": 7.0, "upper grain": 4.0}, "change_in_the_resistance_on_every_other_k_point_percent": 0.3}}, "its_range_across_methods_as_percent_of_their_mean": 4.5, "resistivity_that_one_such_boundary_across_a_line_every_10_nm_would_add_uOhm_cm": {"r²SCAN": 30.3, "PBEsol": 29.4, "LAK": 30.8}, "resistance_over_that_of_a_wall_that_scatters_every_electron_at_random": {"r²SCAN": 1.5, "PBEsol": 1.5, "LAK": 1.6}, "copper_by_the_same_methods": {"of": "the same boundary", "specific_resistance_fOhm_m2": {"r²SCAN": 0.208, "PBEsol": 0.207, "LAK": 0.214}, "this_one's_over_that": {"r²SCAN": 15, "PBEsol": 14, "LAK": 14}}, "another_form_of_this_boundary": {"about": "In r²SCAN, the highest form on which one of the searches ended, as the relaxation's mesh ranked them.", "energy_J_m2": 1.06, "specific_resistance_fOhm_m2": 2.97}, "the_boundary": {"about": "In r²SCAN, against the perfect crystal with as many atoms. An atom is disturbed if its dozen or so nearest neighbours lie, as a root mean square, over 0.31 Å from their places on either side, where one of the wrong element counts as missing.", "repeat's_area_A2": 269.6, "excess_volume_A3_per_A2": 0.21, "disturbed_atoms_per_nm2": 32.3, "thickness_of_their_layer_A": 8.5, "change_in_pairs_within_3.74_A_per_nm2": {"Al–Al": 2.2, "Al–Zr": -13.4, "Zr–Zr": 3.0}, "shortest_distances_A": {"Al–Al": {"here": 2.57, "in_the_bulk": 4.38}, "Al–Zr": {"here": 2.72, "in_the_bulk": 3.1}, "Zr–Zr": {"here": 2.76, "in_the_bulk": 3.1}}, "roomiest_hole's_distance_to_its_atoms_A": {"here": 2.48, "in_the_bulk": 2.19}}, "structure": {"repeat_in_the_plane_A": [[14.5183, 0.0, 0.0], [0.0, 18.5719, 0.0]], "lower_crystal": {"fills_the_heights_below_A": -0.078, "vectors_A": [[-14.5183, 0.0, 0.0], [0.0, -18.5719, 0.0], [-6.5992, 7.2224, 0.3111]], "atoms_A": [["Zr", 4.619, -1.032, -1.244], ["Zr", 5.939, 1.548, -2.333], ["Zr", 4.619, 1.548, 0.467], ["Al", 7.259, 0.0, 0.0]]}, "atoms_between_A": [["Al", 7.259, 0.0, 0.0], ["Zr", 7.259, 9.286, 0.0], ["Zr", 11.241, 3.592, 0.124], ["Zr", 11.197, 12.922, 0.195], ["Zr", 0.666, 16.517, 0.291], ["Al", 0.676, 7.202, 0.316], ["Zr", 4.633, 10.843, 0.444], ["Zr", 4.628, 1.564, 0.457], ["Al", 8.565, 14.431, 0.648], ["Zr", 8.601, 5.15, 0.668], ["Zr", 12.526, 18.032, 0.776], ["Zr", 12.522, 8.756, 0.798], ["Zr", 1.957, 12.407, 0.865], ["Al", 1.982, 3.091, 0.952], ["Zr", 5.951, 6.713, 1.044], ["Zr", 5.937, 15.983, 1.088], ["Zr", 9.896, 1.039, 1.263], ["Al", 9.896, 10.323, 1.272], ["Zr", 13.89, 13.964, 1.36], ["Zr", 13.862, 4.626, 1.491], ["Zr", 3.315, 8.238, 1.527], ["Al", 3.303, 17.564, 1.564], ["Zr", 7.238, 2.568, 1.644], ["Zr", 7.235, 11.873, 1.707], ["Zr", 11.211, 15.465, 1.877], ["Al", 11.248, 6.177, 1.914], ["Zr", 0.644, 9.803, 1.974], ["Zr", 0.663, 0.514, 2.026], ["Zr", 4.672, 4.156, 2.164], ["Al", 4.606, 13.429, 2.17], ["Zr", 8.575, 16.992, 2.328], ["Zr", 8.586, 7.738, 2.369], ["Zr", 12.525, 11.379, 2.465], ["Al", 12.538, 2.067, 2.529], ["Zr", 2.044, 5.661, 2.614], ["Zr", 2.012, 15.0, 2.692], ["Zr", 5.985, 0.024, 2.778], ["Al", 5.947, 9.279, 2.817], ["Zr", 9.916, 3.628, 2.952], ["Zr", 9.861, 12.905, 3.004], ["Zr", 13.902, 7.186, 3.059], ["Al", 13.863, 16.52, 3.155], ["Zr", 3.297, 10.845, 3.176], ["Zr", 3.336, 1.577, 3.255], ["Al", 7.293, 5.176, 3.452], ["Zr", 7.292, 14.419, 3.469], ["Zr", 11.2, 18.013, 3.585], ["Zr", 11.209, 8.854, 3.619], ["Al", 0.681, 12.433, 3.696], ["Zr", 0.678, 3.075, 3.789], ["Zr", 4.665, 15.999, 3.828], ["Zr", 4.676, 6.725, 3.887], ["Al", 8.56, 1.051, 4.026], ["Zr", 8.559, 10.354, 4.03], ["Zr", 12.552, 13.951, 4.184], ["Al", 1.986, 8.236, 4.326], ["Zr", 1.994, 17.632, 4.396], ["Zr", 5.898, 11.904, 4.427], ["Zr", 5.979, 2.637, 4.507], ["Zr", 9.821, 6.275, 4.526], ["Zr", 12.412, 4.585, 4.537], ["Zr", 13.858, 9.853, 4.759], ["Al", 9.888, 15.457, 4.773], ["Zr", 13.823, 0.49, 4.827], ["Al", 3.437, 4.175, 5.048], ["Zr", 3.384, 13.373, 5.096], ["Zr", 7.257, 17.039, 5.145], ["Zr", 11.115, 1.929, 5.162], ["Zr", 7.224, 7.795, 5.324], ["Zr", 0.857, 5.603, 5.372], ["Al", 11.222, 11.393, 5.375], ["Zr", 0.696, 14.986, 5.421], ["Zr", 4.564, 9.378, 5.515], ["Al", 4.706, 0.102, 5.621], ["Al", 12.647, 7.248, 5.702], ["Zr", 1.949, 10.835, 5.914], ["Zr", 12.496, 16.53, 5.968], ["Zr", 8.655, 12.846, 5.986], ["Zr", 8.852, 3.749, 5.997], ["Zr", 2.183, 1.666, 6.122], ["Zr", 6.12, 5.155, 6.18], ["Al", 6.084, 14.392, 6.312], ["Zr", 9.743, 18.044, 6.373], ["Zr", 13.857, 12.376, 6.393], ["Zr", 3.54, 16.087, 6.434], ["Zr", 9.712, 9.132, 6.536], ["Al", 7.121, 10.455, 6.627], ["Zr", 3.455, 6.805, 6.666], ["Zr", 7.33, 1.221, 6.752], ["Zr", 11.345, 13.981, 7.042], ["Zr", 14.148, 2.705, 7.047], ["Zr", 0.638, 8.155, 7.052], ["Al", 11.537, 3.76, 7.296], ["Zr", 10.438, 6.393, 7.314], ["Al", 12.239, 0.599, 7.397], ["Zr", 4.706, 2.676, 7.404], ["Zr", 12.374, 9.475, 7.493], ["Zr", 0.304, 17.975, 7.608], ["Zr", 8.657, 15.529, 7.629], ["Zr", 4.912, 11.833, 7.766], ["Zr", 13.773, 5.557, 7.826], ["Zr", 5.963, 17.107, 7.875], ["Zr", 2.243, 4.395, 7.904], ["Al", 14.109, 14.748, 7.957], ["Zr", 1.999, 12.999, 8.175], ["Zr", 3.297, 18.457, 8.37], ["Al", 0.296, 10.662, 8.382], ["Zr", 2.929, 9.61, 8.415], ["Zr", 5.531, 8.563, 8.47], ["Al", 1.906, 15.907, 8.639], ["Al", 5.082, 5.352, 8.775], ["Zr", 10.41, 11.542, 8.79], ["Zr", 4.661, 14.645, 8.824], ["Zr", 7.715, 6.79, 8.833], ["Zr", 10.082, 1.884, 8.852], ["Zr", 7.554, 13.1, 8.913], ["Zr", 7.47, 3.642, 9.012], ["Al", 8.299, 18.137, 9.09], ["Zr", 7.933, 9.951, 9.224], ["Zr", 10.915, 17.421, 9.289], ["Al", 6.106, 1.062, 9.342], ["Al", 10.401, 8.394, 9.49], ["Al", 10.537, 14.436, 9.691], ["Zr", 10.355, 5.018, 9.709], ["Zr", 13.074, 12.758, 9.848], ["Zr", 1.356, 2.123, 9.856], ["Zr", 13.034, 3.628, 9.945], ["Zr", 13.165, 0.629, 10.112], ["Zr", 12.846, 6.782, 10.125], ["Zr", 13.213, 16.12, 10.175], ["Zr", 1.067, 8.278, 10.342], ["Zr", 12.894, 9.857, 10.357], ["Al", 1.065, 5.228, 10.486], ["Al", 1.225, 17.716, 10.534], ["Al", 1.181, 11.382, 10.692], ["Zr", 3.712, 6.889, 10.754], ["Zr", 3.836, 3.623, 10.777], ["Zr", 1.106, 14.394, 10.792], ["Zr", 3.738, 12.925, 10.959], ["Zr", 3.823, 9.878, 11.076], ["Zr", 3.663, 16.084, 11.119], ["Zr", 3.839, 0.636, 11.169], ["Zr", 6.406, 17.472, 11.266], ["Zr", 6.444, 11.482, 11.341], ["Al", 6.473, 8.368, 11.351], ["Al", 6.358, 14.489, 11.37], ["Zr", 6.403, 5.328, 11.441], ["Al", 6.463, 2.257, 11.587], ["Zr", 9.052, 16.072, 11.589], ["Zr", 9.06, 0.569, 11.697], ["Zr", 9.092, 12.911, 11.736], ["Zr", 9.042, 6.814, 11.821], ["Zr", 9.158, 9.936, 11.864], ["Zr", 9.008, 3.738, 11.945], ["Al", 11.706, 17.641, 12.266], ["Zr", 11.645, 2.152, 12.303], ["Al", 11.697, 5.2, 12.363], ["Zr", 11.725, 14.568, 12.378], ["Al", 11.704, 11.467, 12.417], ["Zr", 11.667, 8.263, 12.499], ["Zr", 14.347, 3.641, 12.748], ["Zr", 14.387, 0.669, 12.771], ["Zr", 14.344, 6.777, 12.792], ["Zr", 14.258, 12.932, 12.895], ["Zr", 14.37, 16.117, 12.903], ["Zr", 14.336, 9.839, 12.911], ["Al", 2.46, 8.322, 13.228], ["Zr", 2.488, 5.263, 13.24], ["Al", 2.477, 2.182, 13.255], ["Zr", 2.471, 11.434, 13.375], ["Al", 2.47, 14.497, 13.381], ["Zr", 2.464, 17.598, 13.403], ["Zr", 5.089, 6.833, 13.693], ["Zr", 5.075, 3.711, 13.735], ["Zr", 5.133, 16.075, 13.738], ["Zr", 5.118, 12.945, 13.743], ["Zr", 5.156, 9.887, 13.76], ["Zr", 5.127, 0.584, 13.761], ["Al", 7.78, 17.616, 14.043], ["Zr", 7.814, 14.524, 14.063], ["Al", 7.793, 11.434, 14.142], ["Zr", 7.808, 8.324, 14.179], ["Al", 7.73, 5.262, 14.208], ["Zr", 7.8, 2.174, 14.22], ["Zr", 10.401, 0.598, 14.589], ["Zr", 10.404, 16.064, 14.612], ["Zr", 10.424, 12.954, 14.676], ["Zr", 10.412, 3.708, 14.693], ["Zr", 10.37, 6.759, 14.72], ["Zr", 10.413, 9.879, 14.737], ["Al", 13.05, 2.15, 15.095], ["Zr", 13.09, 5.229, 15.117], ["Zr", 13.055, 17.642, 15.139], ["Al", 13.04, 8.318, 15.185], ["Al", 13.026, 14.53, 15.198], ["Zr", 13.059, 11.427, 15.255], ["Zr", 1.188, 3.677, 15.594], ["Zr", 1.19, 6.787, 15.595], ["Zr", 1.15, 0.605, 15.629], ["Zr", 1.158, 9.882, 15.661], ["Zr", 1.127, 16.063, 15.71], ["Zr", 1.128, 12.976, 15.712], ["Zr", 3.789, 8.339, 16.058], ["Al", 3.805, 11.432, 16.072], ["Al", 3.806, 5.24, 16.073], ["Zr", 3.806, 14.526, 16.073], ["Al", 3.807, 17.621, 16.075], ["Zr", 3.823, 2.141, 16.089]], "upper_crystal": {"fills_the_heights_above_A": 16.307, "vectors_A": [[0.0, 6.1906, 0.0], [-14.5183, 0.0, 0.0], [5.2794, -3.0953, 0.9333]], "atoms_A": [["Zr", 1.166, 3.693, 15.607], ["Zr", 2.486, 5.24, 13.273], ["Zr", 1.166, 6.788, 15.607], ["Al", 3.806, 5.24, 16.073]]}}, "notes_on_the_results": {"doubts": ["Fewer than two of the independent searches ended on a form that r²SCAN puts within 0.03 J/m² of this one, so a lower one may well exist.", "Atoms in the middle between the two boundaries lie up to 0.2 Å from the crystal's sites, so the junction is strained where it meets the perfect crystals, and a longer cell may give other values."]}, "run_times": ["r²SCAN relaxation of the bulk, in our DFT code (4 atoms): 8 s on one H100.", "search for the boundary's low forms, on the learned potentials NEP89, PET-MAD-XS and PET-MAD, 5 runs: 9,701 to 9,836 s each on 32 vCPUs (AMD EPYC, Intel Xeon).", "anneals by molecular dynamics, and relaxations with a learned potential, and not DFT, 3 runs (392 to 408 atoms): 720 to 832 s each on one shared H100.", "r²SCAN relaxation of a form of the boundary, in our DFT code, 10 runs (396 to 408 atoms): 535 to 1,167 s each on 32 vCPUs (AMD EPYC 9755, Intel Xeon).", "r²SCAN single points of the grains' perfect crystals, in our DFT code (4 atoms): 12 s on 16 vCPUs (Intel Xeon 6975P-C).", "r²SCAN relaxation of a form of the boundary, in our DFT code, 10 runs (388 to 408 atoms): 25 to 49 s each on one H100.", "r²SCAN single point of the bicrystal, in our DFT code, 2 runs (388 to 408 atoms): 158 to 411 s each on one H100.", "r²SCAN single points of the grains' perfect crystals, in our DFT code (4 atoms): 20 s on one H100.", "PBEsol relaxation of the bulk, in our DFT code (4 atoms): 8 s on one H100.", "PBEsol single point of the bicrystal, in our DFT code (408 atoms): 93 s on one H100.", "PBEsol single points of the grains' perfect crystals, in our DFT code (4 atoms): 13 s on one H100.", "RPBE relaxation of the bulk, in our DFT code (4 atoms): 7 s on one H100.", "RPBE single point of the bicrystal, in our DFT code (408 atoms): 94 s on one H100.", "RPBE single points of the grains' perfect crystals, in our DFT code (4 atoms): 13 s on one H100.", "r²SCAN transmission in our DFT code, 2 runs (582 to 592 atoms): 706 to 752 s each on one H100.", "PBEsol transmission in our DFT code (592 atoms): 721 s on one H100.", "LAK transmission in our DFT code (592 atoms): 2,960 s on one H100."]}